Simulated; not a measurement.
{"step": "Ir(acac)(CO)2* → Ir(CO)2* + acac*", "covered_by": "C2H5*, 8 in the cell, or 5.0 a nm²", "abbreviations": {"acac": "acetylacetonate, C5H7O2"}, "face": "Ir(111)", "about": "Part of a network of reactions for the thermal atomic layer deposition of Ir on itself. The slab was cut from the crystal at rev-vdW-DF2's lattice (a = 3.859 Å), and is 11.1 Å thick, with its lowest 67% of atoms held. In rev-vdW-DF2's tests of this slab with Cl, CO and an adatom, a finer k-mesh than the energies' moved an energy of adsorption by up to 0.02 eV (1.0%), a wider cell (where the site was the same) by 0.05 eV (2.3%), and more held layers by 0.06 eV (2.9%), where the percentages are of those energies' mean size.", "method": "Plane-wave PAW DFT in our DFT code. rev-vdW-DF2 made the structures and vibrations, from starts that learned potentials proposed, and r²SCAN+rVV10, optB88-vdW and RPBE are single points on those structures. optB88-vdW is close kin to rev-vdW-DF2, so their agreement shows little. RPBE has no dispersion, so it binds large fragments too weakly, to the slab and to each other. A star marks what is adsorbed. Energies are electronic, with no zero-point energy unless they say so. PET-MAD ran with D3 dispersion. The slab is Ir150, with its lowest 100 atoms held, in a cell of 1.61 nm² by 30 Å, with a dipole correction. Its k-mesh is 2×2 shifted for structures and 3×3 shifted for energies, which are extrapolated from a Gaussian smearing of 0.2 eV. Each energy had a search for lower electronic states. rev-vdW-DF2's also tested for a magnet, and the other methods have spin only where it found one. In a bond or a structure the slab's atoms are marked (s) and the layer's (l), and z is from the slab's highest atom under the layer alone. Atoms count as bonded within 1.22 times the sum of their covalent radii plus 0.1 Å, and hollows of different stacking aren't told apart. Wavenumbers are with the slab held still, so by the reduced mass the stretch of a bond to one of its atoms is too low, by up to about half where that atom is much the lighter. The layer is held still too, so the stretch of a heavy atom's bond to one of its light atoms can be several times too low. The layer's copies are spectators, and whatever the equation names is added to them. Every structure has that same count, which stay whole on the slab but are arranged anew, and its energy is taken against the layer alone, as its own search arranged it, which needn't be the lowest way. What is added can squeeze the spectators into the rest of a small cell, which can cost more than on a wide face at this coverage. Only a metal atom that is added, bare or in a complex, may bond to spectators, and not if one of its ligands is their like. Any other bond to one counts as another species, and so as another step. Whether such a layer would form, or last at a process's temperature, isn't tested here. Each reactant and product is at its lowest found, in a cell of its own with the whole layer. But Ir(acac)(CO)2* was sought by landing the free molecule, so a lower form may lie behind a barrier. A path may pass through such a form, and the values still count from the given one.", "the_layer_alone_in_rev-vdW-DF2": {"copies_by_their_bonds": {"C to 1 Ir": 8}}, "search": "The learned potential PET-MAD began 64 scans, tried tops in 192 further arrangements of the spectators, and refined the lowest. DFT tried 3 of its lowest paths, and a lower one may exist. Moves between sites, of the spectators too, are taken to be faster than the step.", "known_errors": ["Against 15 barriers of small molecules on Ru, Rh, Ir and NiAl, derived from measurements (three are those of functionals that match molecular beams, one of them RPBE), the mean absolute error was 0.41 eV (46% of the mean size) in rev-vdW-DF2, 0.50 (55%) in r²SCAN+rVV10, 0.35 (39%) in optB88-vdW and 0.16 (18%) in RPBE. On average rev-vdW-DF2 put the 7 from the gas 0.56 eV (77%) too low, the 5 splittings on the surface 0.29 eV (31%) too low and the 3 recombinations 0.28 eV (22%) too high. In rev-vdW-DF2, 29 differences between them of over 0.2 eV (0.87 on average) were 58% off, and 86% had the right sign. So rev-vdW-DF2 missed our pass mark (0.2 eV and 25%, with differences under 50% off and 85% right in sign). RPBE met it. Trends between faces are barely tested. No measured case had a halogen, a precursor or a large ligand, or was on Mo or a silicide.", "In all 26 whole reactions that were checked against tabulated enthalpies (of metal halides, carbonyls and RuO₄), all four methods put the way from the gaseous precursor to the film too far uphill, by a mean 1.6 to 1.9 eV a molecule (47% to 57% of the mean size). Their spread doesn't show this error, and how it's shared among the steps is unknown.", "That check is of clean faces. Among spectators only two values were checked, water's binding among O on Ru and CO's barrier to burning among O on Rh (with 0.44 of a layer, against the measured 0.5), and the mean absolute error was 0.18 eV (20% of the mean size) in rev-vdW-DF2, 0.33 (37%) in r²SCAN+rVV10, 0.18 (21%) in optB88-vdW and 0.27 (30%) in RPBE. These are too few for a pass.", "A lower arrangement may exist. A fragment that is no step's reactant has seldom had such a start.", "Of 161 random states and tops on covered faces, a search twice as long from another seed found one lower by over 0.1 eV for 29 (18%), by 1.12 eV at most, and only a higher one for 25. It found one for 1 of the 2 that had none.", "In 14 random cases with no spin in the narrower cells, VASP's r²SCAN+rVV10 gave the saddles' heights over their two ends within 0.008 eV of this program's on average (1.0% of their mean size), and 0.04 eV at worst."], "outcome": "The top is a saddle that was converged on DFT's forces, with a negative curvature along its mode. DFT relaxations from its two sides gave the structures before and after it. Those could stop at 0.05 eV/Å, so either may be a shelf and no true minimum. It's the highest point of a path of several stages, not all of which DFT followed.", "top_above_the_reactants_eV": {"covered": {"rev-vdW-DF2": 3.14, "r²SCAN+rVV10": 3.06, "optB88-vdW": 3.25, "RPBE": 4.12, "range": "1.06 eV, 31% of their mean size (0.19 eV without RPBE)"}, "clean": {"rev-vdW-DF2": 1.16, "r²SCAN+rVV10": 1.17, "optB88-vdW": 1.21, "RPBE": 1.47}}, "top_above_the_free_molecule_eV": {"covered": {"rev-vdW-DF2": 1.73, "r²SCAN+rVV10": 1.03, "optB88-vdW": 1.84, "RPBE": 5.85, "range": "4.82 eV, 184% of their mean size (0.81 eV without RPBE)", "signs": "agree"}, "clean": {"rev-vdW-DF2": -1.83, "r²SCAN+rVV10": -2.4, "optB88-vdW": -1.79, "RPBE": 0.5}}, "rise_of_the_top_from_the_clean_face_eV": {"rev-vdW-DF2": 3.56, "r²SCAN+rVV10": 3.42, "optB88-vdW": 3.63, "RPBE": 5.35, "range": "1.93 eV, 48% of their mean size (0.21 eV without RPBE)", "signs": "agree"}, "entrance": {"about": "A rough estimate of what it costs to get through the layer. PET-MAD pressed the molecule through the layer onto the slab and lifted it off in several ways, and DFT relaxed only the highest point of the lowest one or two, with the height of its centre held and springs that keep its bonds from stretching far, which can raise it. A point whose layer then moved by over 0.8 Å is passed over, so the easiest way in may be lower. It lay 2.0 Å from the slab. That is no saddle, it includes any rearranging of the layer, and the factor has no entropy. The layer moved by up to 0.6 Å in that relaxation, so a point further in may lie higher.", "above_the_free_molecule_eV": {"rev-vdW-DF2": 0.83, "r²SCAN+rVV10": 0.36, "optB88-vdW": 0.74, "RPBE": 3.7, "range": "3.34 eV, 237% of their mean size (0.47 eV without RPBE)", "signs": "agree"}, "°C": [200, 300, 400], "log10_Boltzmann_factor": {"rev-vdW-DF2": [-8.9, -7.3, -6.2], "r²SCAN+rVV10": [-3.8, -3.1, -2.7], "optB88-vdW": [-7.9, -6.5, -5.6], "RPBE": [-39.4, -32.5, -27.7], "range": [35.6, 29.4, 25.0], "range_without_RPBE": [5.1, 4.2, 3.5]}}, "rates": {"about": "By transition-state theory, at kT/h over the highest in free energy of the top and the two sides, with no tunnelling, diffusion or count of equivalent paths. Where two fragments meet, a constant is per site, and is to be multiplied by both coverages. The adsorbate's atoms vibrate harmonically on a rigid slab, with imaginary modes and those under 50 cm⁻¹ raised to that, which understates the entropy of what is loosely bound. They leave out the layer's own vibrations and the entropy of its arrangements. The products apart have no energy here, so no rise to them is counted.", "°C": [200, 300, 400], "forward": {"rev-vdW-DF2_zero_point_change_to_the_top_eV": -0.02, "rev-vdW-DF2_prefactor_over_the_top_at_300_°C_per_s": "5.8e+11", "log10_rate_constant_per_s": {"rev-vdW-DF2": [-21.4, -15.6, -11.6], "r²SCAN+rVV10": [-20.6, -14.9, -11.0], "optB88-vdW": [-22.6, -16.6, -12.4], "RPBE": [-31.9, -24.2, -18.9], "range": [11.3, 9.3, 7.9], "range_without_RPBE": [2.0, 1.7, 1.4]}}, "from_the_gas": {"about": "Of an ideal gas that is trapped at every collision, and then either leaves or takes this step, on 15 sites a nm². It assumes a free way to where the path begins, which may be a ready hole in the layer, so the real chance may be orders of magnitude lower, as by the entrance's factor.", "collisions_per_site_and_s_at_10_Pa": [4300.0, 3900.0, 3600.0], "log10_chance_per_collision_if_the_way_in_is_free": {"rev-vdW-DF2": [-26.6, -23.3, -21.0], "r²SCAN+rVV10": [-19.1, -17.1, -15.7], "optB88-vdW": [-27.8, -24.3, -21.8], "RPBE": [-70.5, -59.5, -51.8], "range": [51.4, 42.4, 36.1], "range_without_RPBE": [8.7, 7.2, 6.1]}}}, "in_rev-vdW-DF2": {"apart": {"Ir(acac)(CO)2*": "Ir to 3 Ir; C to 1 Ir (×2)"}, "along_the_path": {"before": {"eV_against_the_top_on_the_structures_mesh": -0.3, "parting_Ir1–O7_Å": 2.11, "bonded": "Ir to 2 Ir; C to 1 Ir (×2); O to 1 Ir (×2)"}, "top": {"eV_against_the_top_on_the_structures_mesh": 0.0, "parting_Ir1–O7_Å": 2.67, "bonded": "Ir to 2 Ir; C to 1 Ir (×2); O to 1 Ir (×2)"}, "after": {"eV_against_the_top_on_the_structures_mesh": -0.62, "parting_Ir1–O7_Å": 3.45, "bonded": "Ir to 3 Ir; C to 1 Ir (×2); O to 1 Ir (×2)"}}, "at_the_top": {"bonds_to_the_slab_Å": {"Ir1–Ir(s)": [2.56, 2.85], "C6–Ir(s)": [2.22], "O7–Ir(s)": [2.04], "C8–Ir(s)": [2.09], "O15–Ir(s)": [2.13]}, "own_bonds_Å": {"C2–C6": 1.52, "C6–O7": 1.39, "C6–C8": 1.56, "C8–C10": 1.48, "C10–C11": 1.5, "C10–O15": 1.25, "Ir1–C16": 1.8, "C16–O17": 1.16, "Ir1–C18": 1.87, "C18–O19": 1.16}, "bader_charge_e": -0.54, "bader_charges_e": {"Ir1": 0.46, "C2": 0.03, "C6": 0.44, "O7": -0.98, "C8": -0.12, "C10": 0.84, "C11": 0.0, "O15": -1.07, "C16": 0.94, "O17": -1.11, "C18": 0.94, "O19": -1.12}, "work_function_eV": {"the_layer_alone": 4.59, "with_it": 4.37}, "wavenumbers_cm-1": "44i 61 71 75 97 104 106 133 145 157 187 202 220 259 271 301 310 360 372 388 413 428 448 491 536 558 574 584 611 689 756 865 884 941 969 985 1008 1078 1100 1159 1247 1328 1341 1395 1415 1426 1439 1526 1928 1986 2931 2948 3013 3027 3065 3080 3107", "to_the_nearest_spectators_Å": ["H9–H(l) 1.83", "H5–H(l) 2.16", "O15–H(l) 2.25"], "structure_Å": "Ir1 0.00 0.00 2.15; C2 -4.46 0.78 3.18; H3 -3.81 0.90 4.05; H4 -5.40 1.31 3.37; H5 -4.67 -0.29 3.09; C6 -3.75 1.28 1.94; O7 -2.59 0.53 1.78; C8 -3.40 2.79 1.90; H9 -4.18 3.35 2.43; C10 -2.11 3.04 2.58; C11 -2.12 3.27 4.06; H12 -2.86 2.63 4.56; H13 -2.42 4.32 4.23; H14 -1.13 3.11 4.50; O15 -1.00 3.06 2.00; C16 1.46 -0.41 3.13; O17 2.32 -0.69 3.86; C18 -0.96 -0.10 3.75; O19 -1.51 -0.05 4.77; Ir(s) -0.66 -1.53 -0.16; Ir(s) 0.74 0.83 -0.16; Ir(s) -4.73 0.89 -0.02; Ir(s) -2.02 0.77 -0.16; Ir(s) -3.41 3.25 -0.14; Ir(s) -0.69 3.21 -0.11; H(l) -5.44 3.34 3.75; H(l) -5.92 -1.73 2.07; H(l) 0.44 4.21 3.29"}}, "notes": ["In RPBE the reactant lies above the free molecule at this structure, so barriers and rates from that state mean little there."], "run_times": ["a search for a fragment's layers with the learned potential PET-MAD (262 atoms): 10,130 s on 16 vCPUs (Intel Xeon).", "anneals by molecular dynamics, and relaxations with a learned potential, and not DFT (206 atoms): 60 s on one shared H100.", "relaxations with a learned potential, and not DFT (206 atoms): 1 s on one shared H100.", "rev-vdW-DF2 relaxation of a slab in our DFT code, 4 runs (206 atoms): 205 to 433 s each on 16 vCPUs (AMD EPYC, Intel Xeon).", "rev-vdW-DF2 single point on a slab in our DFT code, with a search for lower electronic states, 3 runs (206 to 225 atoms): 932 to 2,190 s each on 32 vCPUs (Intel Xeon).", "a search for a fragment's poses with the learned potential PET-MAD (169 atoms): 3,458 s on 16 vCPUs (AMD EPYC).", "a search for a step's saddles with the learned potential PET-MAD, 2 runs (169 to 225 atoms): 4,315 to 14,976 s each on 16 vCPUs (AMD EPYC, Intel Xeon).", "a search for a fragment's poses among spectators with the learned potential PET-MAD (225 atoms): 4,493 s on 16 vCPUs (AMD EPYC).", "rev-vdW-DF2 search for a saddle and its ends in our DFT code, with the learned potential PET-MAD choosing the steps (225 atoms): 7,006 s on 16 vCPUs (Intel Xeon).", "r²SCAN+rVV10 single point on a slab in our DFT code, with a search for lower electronic states, 2 runs (206 to 225 atoms): 361 to 885 s each on 32 vCPUs (AMD EPYC, Intel Xeon).", "optB88-vdW single point on a slab in our DFT code, with a search for lower electronic states, 2 runs (206 to 225 atoms): 168 to 176 s each on 32 vCPUs (AMD EPYC, Intel Xeon).", "RPBE single point on a slab in our DFT code, with a search for lower electronic states, 2 runs (206 to 225 atoms): 212 to 397 s each on 32 vCPUs (Intel Xeon).", "rev-vdW-DF2 single point on a slab in our DFT code, with a search for lower electronic states (206 atoms): 131 s on 16 vCPUs (AMD EPYC).", "rev-vdW-DF2 force constants of an adsorbate by finite differences in our DFT code, 4 runs (225 atoms): 1,810 to 3,602 s each on 16 vCPUs (Intel Xeon)."]}